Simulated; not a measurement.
{"formula": "Cu4InAl", "space_group": "F-43m", "property": "optical response and colour of a metal", "method": {"name": "r²SCAN", "program": "dft", "known_error": "In our tests on 21 metals, its reflectance near 633 nm missed the measured one by 4 percentage points in the median, but by 19 to 28 in copper, TiN and AuAl₂, and in an earlier test by 38 in VN."}, "notes": ["The spectrum is that of independent particles, without local fields or spin–orbit coupling. The free electrons' damping isn't calculated, but taken as 0.1 eV. The transitions between bands are smeared by 0.1 eV, and their lifetimes, which would smooth peaks and dips, are left out.", "A reflectance is a flat surface's at normal incidence, and the colour is that of its mirror reflection in daylight. They and ε are means over polarisations. The film is free-standing and has that mean ε, and the sunlight is AM1.5G. The sphere is far smaller than the wavelength, and a value for a range is a mean over photon energy.", "r²SCAN puts the filled d bands of Cu too high, so any transitions from them begin too low, in a true metal by some tenths of an eV.", "The lowest plasmon is taken as the first energy at which ε₁ rises through zero with an ε₂ under 2, or under 5 if that zero is sharp. The strongest peak of energy loss can lie far higher. Over 8 eV ε₁ often grazes zero, so the plasmon can be many eV wide, and another zero could have counted. Its energy hasn't been tested against measurement."], "values": {"unscreened_plasma_energy_of_free_electrons_eV": 6.28, "lowest_plasmon_eV": 13.92, "interband_onset_eV": null, "reflectance_percent": {"450 nm": 69, "550 nm": 73, "633 nm": 75, "650 nm": 76}, "permittivity_at_633_nm": {"ε1": -23, "ε2": 30}, "interband_ε2": {"0.5 eV": 44, "0.75 eV": 23, "1 eV": 18, "1.25 eV": 27, "1.5 eV": 64, "2 eV": 28, "3 eV": 9.7, "5 eV": 6.6}, "plasmonic_quality_−ε1/ε2_at_633_nm": 0.74, "colour_CIELAB": {"L*": 89, "a*": 1, "b*": 3, "C*": 3}, "sunlight_absorbed_by_an_opaque_piece_percent": 30, "daylight_through_a_10_nm_film_percent": 16, "absorption_of_a_small_sphere_in_water_um2_per_um3": {"400 to 700 nm": 12, "700 to 1350 nm": 3.2}, "mean_interband_ε2_from_800_to_2500_nm": 31}, "structure": {"cell": {"a": 6.898}, "sites": [["Cu", "16e", 0.6245, 0.6245, 0.6245], ["In", "4a", 0, 0, 0], ["Al", "4c", 0.25, 0.25, 0.25]], "relaxed_in": "r²SCAN", "starting_structure": "a calculated one from the Alexandria database"}, "ground_state": {"method": "r²SCAN", "program": "dft", "energy_above_hull_meV_per_atom": 81, "magnetic_order": "none"}, "notes_on_the_results": {"notes": ["The mean ε₁ first rises through zero at 1.09 eV, but with an ε₂ of 22 that is too damped to count as a plasmon. The lowest zero that is sharp, or has little loss, is the plasmon at 13.92 eV.", "Up to 8 eV, the mean ε₂ of the transitions between bands has a local peak of 70 at 1.6 eV. It is already over 1 at 0.3 eV, the lowest energy that is looked at, so no onset is given. A clear window, in which it stays under 1 just above the plasmon, is looked for only where the plasmon lies under 5 eV.", "The absorption of a small sphere of it in water has no strong, clear peak between 0.5 and 5 eV, but rises to 81 μm² per μm³ by 5 eV. The sphere's plasmon needs ε₁ near −3.5 and a small ε₂."]}, "run_times": {"this_property": ["r²SCAN single point with independent-particle optics (6 atoms, 9×9×9 k-mesh, 74 bands, k·p interpolation between the k-points): 50 s on 4 vCPUs (Intel Xeon)."]}}